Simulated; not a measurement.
{"formula": "Ca4Al2N", "space_group": "I4_1/amd", "property": "plasma frequency and Fermi velocity", "method": {"name": "r²SCAN", "program": "The DFT code and BoltzTraP2 26.3.1", "known_error": "In our tests on 28 metals, its plasma frequencies missed the measured ones by 13% in the median and were mostly too high, most of all in the magnets Fe and FeSn, at 1.7 and 2.6 times the measured."}, "notes": ["BoltzTraP2 interpolated the bands from 198 irreducible k-points. The sums over the Fermi surface are at 300 K, without spin–orbit coupling. The plasma frequency is Drude's, unscreened. All electrons are taken to have one mean free path λ, which isn't calculated. Correlations that make electrons heavier are left out."], "structure": {"origin_choice": 2, "cell": {"a": 4.829, "c": 28.691}, "sites": [["Ca", "8e", 0, 0.25, 0.1244], ["Ca", "8e", 0, 0.25, 0.7932], ["Al", "8e", 0, 0.25, 0.2801], ["N", "4a", 0, 0.75, 0.125]], "relaxed_in": "r²SCAN", "starting_structure": "a calculated one, made by putting other elements into a structure from the Materials Project or the Crystallography Open Database and relaxing it with the learned potential PET-OMat"}, "values": {"plasma_frequency_eV": 2.47, "rms_fermi_velocity_1e5_m_per_s": 4.61, "resistivity_times_mean_free_path_1e-16_ohm_m2": 38.6, "lowest_plasma_frequency_eV": 1.67, "highest_plasma_frequency_eV": 2.78, "resistivity_times_mean_free_path_along_best_axis_1e-16_ohm_m2": 29.4, "resistivity_times_mean_free_path_along_worst_axis_1e-16_ohm_m2": 103}, "ground_state": {"method": "r²SCAN", "program": "dft", "energy_above_hull_meV_per_atom": 0, "magnetic_order": "none"}, "notes_on_the_results": {"notes": ["The plasma frequency is 2.78 eV in the ab plane and 1.67 along c, with a root mean square of 2.47. On their own k-mesh, these sums have 0.26 states per eV and atom at the Fermi level.", "The resistivity times λ is 29.4 × 10⁻¹⁶ Ω m² in the ab plane and 103 along c, with a harmonic mean of 38.6."]}, "run_times": {"this_property": ["r²SCAN single point with band energies, 5 runs (14 atoms, 128 k-points): from 7 s (bands at 35 k-points) to 37 s (bands at 320 k-points) on 16 vCPUs, summing to 94 s.", "BoltzTraP2, band interpolation and Boltzmann transport, 3 runs (14 atoms, 7 bands): from 5 s (35 irreducible k-points) to 5 s (198 irreducible k-points) on 4 vCPUs (AMD EPYC), summing to 15 s.", "Together these used 26 vCPU-minutes."]}}